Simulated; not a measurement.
{"formula": "Ba2AgN", "space_group": "R3m", "property": "refractive index and optical absorption", "method": {"name": "r²SCAN+rVV10 by independent particles, moved to HSE06's gap, without excitons, local fields, phonons or spin–orbit coupling", "program": "dft", "known_error": "In our tests on 54 crystals with direct gaps over 1.2 eV, it missed the refractive index measured below the gap by 3% on average, while Abbe numbers were about a quarter too high, and absorption near the edge was often only half the measured."}, "notes": ["The onsets share the error of HSE06's gap. In our tests on 80 compounds of Cu or Ag, HSE06 missed the measured gap by 0.35 eV on average, and was usually too narrow.", "Coordinates of k are in the reciprocal axes of the conventional cell."], "caution": "Some of these results are doubtful; see the notes after them.", "structure": {"cell": {"a": 3.997, "c": 24.485}, "sites": [["Ba", "3a", 0, 0, 0], ["Ba", "3a", 0, 0, 0.2113], ["Ag", "3a", 0, 0, 0.4394], ["N", "3a", 0, 0, 0.606]], "relaxed_in": "r²SCAN+rVV10", "starting_structure": "a calculated one from the Alexandria database"}, "values": {"refractive_index_at_long_wavelengths": 3.52, "electronic_permittivity": 12.4, "refractive_index_at_589_nm": 3.74, "refractive_index_at_589_nm_by_polarisation": {"across c": 3.32, "along c": 4.55}, "birefringence_at_long_wavelengths": 0.258, "birefringence_at_589_nm": 1.23, "abbe_number": null, "onset_of_direct_absorption_at_1_per_μm_eV": 1.03, "onset_above_band_gap_eV": 0.22, "onset_of_direct_absorption_at_10_per_μm_eV": 1.31, "direct_absorption_at_589_nm_per_μm": 32, "efficiency_of_an_ideal_solar_cell_0.5_μm_thick_by_direct_absorption_percent": 22.5}, "ground_state": {"method": "r²SCAN+rVV10", "program": "dft", "energy_above_hull_meV_per_atom": 82, "magnetic_order": "none"}, "notes_on_the_results": {"notes": ["Every transition is moved up by 0.18 eV, which makes the least direct gap 1.03 eV, as in HSE06. The band gap in HSE06 is 0.81 eV, and without phonons nothing is absorbed between the two.", "The transition across r²SCAN+rVV10's least direct gap, at the zone-boundary point k = (0, 0.5, 1), is allowed: its Kane energy 2|p|²/m is 1.66 eV, as a mean over polarisations (2.4 across c and 0.25 along c).", "The polarisations' onsets lie close together: their spread, from where one reaches 1 per μm to where all do, is 0.01 eV.", "Up to 8 eV, the mean ε₂, smoothed by 0.1 eV, has peaks of 15 at 1.5 eV, 17 at 2.7 eV and 4.4 at 6.7 eV.", "Light of 589 nm lies above the direct gap, so the index there is the real part of a complex one, which we haven't tested and which can change fast with the wavelength. The mean index rises by 0.1841 from 656 to 486 nm, for an Abbe number of 14.9, which doesn't count, since the crystal absorbs at or near those wavelengths.", "Sunlight (AM1.5G) offers 53.6 mA/cm² above the band gap of 0.81 eV, of which a film 500 nm thick on a mirror, with no reflection at its front, absorbs 46.5 by direct transitions. With only the radiative loss of a perfect absorber with that gap, a film's efficiency would be 22.5%.", "Spin–orbit coupling, which is left out, narrows the band gap by 0.06 eV, and may move the onsets by as much.", "The remaining notes are on the crystal's structure and ground state.", "At its size, the gap in r²SCAN+rVV10 is typically 20 to 40% too narrow, by our tests, and can be under half the real one."]}, "run_times": {"this_property": ["HSE06 single point with band energies (4 atoms, 196 k-points, bands at 3 k-points): 21 s on 16 vCPUs (AMD EPYC).", "HSE06 single point (4 atoms, 196 k-points): 13 s on 16 vCPUs (AMD EPYC).", "r²SCAN+rVV10 single point with independent-particle optics (4 atoms, 338 k-points, 169-point k-mesh for the optics, 53 bands, k·p interpolation between the k-points): 17 s on 4 vCPUs (AMD EPYC).", "r²SCAN+rVV10 single point with independent-particle optics (4 atoms, 338 k-points, 1 k-point for the optics, 17 empty bands): 15 s on 4 vCPUs (AMD EPYC).", "Together these used 11 vCPU-minutes."]}}